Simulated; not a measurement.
{"formula": "Ca4Ga2Sn5", "space_group": "P2/m", "property": "orbital make-up of the electronic states", "method": {"name": "r²SCAN, with Löwdin's projections of the states", "program": "our DFT code", "known_error": "In our tests on 61 crystals, our DFT code and VASP agreed within 0.05 eV on a centre and 1 point on a share nine times in ten, but another choice of orbitals often changes a share by 10 to 60% of itself, and typically moves a centre by 0.1 eV, or by 0.3 for an early metal's d and 0.7 for a metal's p."}, "notes": ["Our DFT code projects the states on free atoms' orbitals, made orthogonal by Löwdin's method, and our own script averages over energy, so counts and shares are approximate.", "A shell's centre is the mean energy of the middle 80% of its filled states, over all its element's atoms, and its marks are the means around their 10% and 90% points. Its count includes its share of the bonds, so a formally empty shell has one too.", "Energies are from the Fermi level, and states are counted down to −17 eV. A shell may have gaps between its marks, so its centre is a mean and needn't be a level. Weight in a distant band can pull a mark far out, and the centre too.", "Densities of states are of both spins, and are converged to about 5%, except beside narrow peaks and in dips. Those at the Fermi level are averaged over about 0.1 eV, so beside a steep edge they take in its tail.", "The rest of the states lies in shells that aren't named, such as most elements' outer s, or in no orbital, as between the atoms. Most metals' empty p shells aren't projected on, so their neighbours' counts and shares take in part of that weight.", "The empty d shell of Ca is projected on for the shares, and not for the counts.", "The d shell of Ca is wide enough to take in part of the neighbours' states, so its weight at the Fermi level can be too high.", "These states are calculated without spin–orbit coupling, which would split Sn 5p."], "structure": {"cell": {"a": 7.556, "b": 4.607, "c": 8.732, "beta": 89.96}, "sites": [["Ca", "2m", 0.2458, 0, 0.6159], ["Ca", "2m", 0.2813, 0, 0.134], ["Ga", "2n", 0.4229, 0.5, 0.3804], ["Sn", "1b", 0, 0.5, 0], ["Sn", "2n", 0.0751, 0.5, 0.3452], ["Sn", "2n", 0.3801, 0.5, 0.8719]], "relaxed_in": "r²SCAN", "starting_structure": "a calculated one from the Alexandria database"}, "values": {"filled_shells": {"Ga 4s": {"electrons_per_atom": 1.2, "centre_eV": -7.0, "lower_mark_eV": -9.5, "upper_mark_eV": -3.3}, "Ga 4p": {"electrons_per_atom": 2.7, "centre_eV": -2.88, "lower_mark_eV": -7.6, "upper_mark_eV": -0.7}, "Sn 5s": {"electrons_per_atom": 1.5, "centre_eV": -7.25, "lower_mark_eV": -9.5, "upper_mark_eV": -2.6}, "Sn 5p": {"electrons_per_atom": 3.2, "centre_eV": -2.41, "lower_mark_eV": -6.3, "upper_mark_eV": -0.6}}, "states_at_the_fermi_level_per_eV_per_atom": 0.27, "mean_states_per_eV_per_atom_in_ranges_from_the_fermi_level": {"−1.5 to 0 eV": 0.49, "−0.3 to 0 eV": 0.3, "0 to 0.3 eV": 0.29, "0 to 1.5 eV": 0.38}, "shares_at_the_fermi_level_percent": {"Sn 5p": 45, "Ca 3d": 30, "Ga 4p": 13, "Sn 5s": 7, "Ga 4s": 1, "the rest": 4}, "states_at_the_fermi_level_per_eV_per_atom_of_its_element": {"Ca 3d": 0.22, "Ga 4s": 0.021, "Ga 4p": 0.2, "Sn 5s": 0.042, "Sn 5p": 0.27}}, "ground_state": {"method": "r²SCAN", "program": "our DFT code", "energy_above_hull_meV_per_atom": 55, "magnetic_order": "none"}, "notes_on_the_results": {"notes": ["Within 1.5 eV of the Fermi level the density of states, per eV and atom and averaged over about 0.1 eV, is highest (0.64) at −1.45 eV. Within 1.5 eV of the Fermi level it is lowest (0.27) at −0.05 eV."]}, "run_times": {"this_property": ["Our DFT code, r²SCAN single point with density of states, 2 runs (11 atoms, 160 k-points, 1,008-point k-mesh for the density of states): 39 to 48 s each on 16 vCPUs (AMD EPYC).", "Of these, the runs added for the analysis of the shells (methods run: r²SCAN) used 13 vCPU-minutes.", "Of these, the runs added for the analysis of the Fermi level (methods run: r²SCAN) used 10 vCPU-minutes.", "A calculation may also rest on runs that weren't added for it."]}}